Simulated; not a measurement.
{"formula": "ZrTi2Ru", "space_group": "P4/mmm", "property": "relaxed structure and formation energy", "method": {"name": "r²SCAN", "program": "dft", "known_error": "On alloys and other crystals with few anions or none in our tests, it missed measured formation enthalpies by 0.05 eV per atom and volumes by 1.5% on average. Its competing phases and elements may have used any of our builds. Put on one zero, their energies agreed within 0.13 meV per atom in nine of ten, but about one magnetic run in fifty ended in another state."}, "notes": ["A learned potential took the relaxation's first steps, and DFT finished it. No distortion of lower symmetry was looked for, except any that an order of spins or orbitals brings, so the crystal may be unstable against one.", "The hull is built from a list of measured and predicted phases of these elements, in the same method. Most of those were relaxed by a learned potential and then loosely by DFT, which in a few left the potential's cell as it was.", "In our tests the cohesive energies of 22 transition metals missed by 0.4 eV per atom on average, and a compound carries its elements' errors in proportion.", "The states at the Fermi level are averaged over about 0.1 eV.", "The formation energy is relative to ω-Zr (lower in r²SCAN than its usual form), ω-Ti (lower in r²SCAN than its usual form) and hcp Ru.", "Our list of phases has no other structure of this formula, so none was compared."], "structure": {"cell": {"a": 3.104, "c": 7.104}, "sites": [["Zr", "1a", 0, 0, 0], ["Ti", "2h", 0.5, 0.5, 0.2899], ["Ru", "1b", 0, 0, 0.5]], "relaxed_in": "r²SCAN", "before_relaxation": {"source": "a calculated one from the Alexandria database", "space_group": "P4/mmm", "cell": {"a": 3.116, "c": 7.096}, "sites": [["Zr", "1a", 0, 0, 0], ["Ti", "2h", 0.5, 0.5, 0.2877], ["Ru", "1b", 0, 0, 0.5]]}}, "values": {"formation_energy_eV_per_atom": -0.371, "energy_above_hull_meV_per_atom": 63, "cohesive_energy_eV_per_atom": 5.71, "band_gap_eV": 0.0, "states_at_fermi_level_per_eV_per_atom": 0.88, "unenhanced_sommerfeld_coefficient_mJ_per_K2_per_mol_of_atoms": 2.08, "density_g_per_cm3": 6.99, "volume_Å3_per_atom": 17.12, "magnetic_order": "none", "dimensions_of_bonding": 3, "is_polar": false, "nearest_neighbours_Å": {"Ti–Ru": 2.65, "Zr–Ti": 3.01}, "neighbours": {"Zr": "8 Ti at 3.01 Å and 4 Zr at 3.10 Å", "Ti": "4 Ru at 2.65 Å, 5 Ti (1 at 2.98 and 4 at 3.10 Å) and 4 Zr at 3.01 Å", "Ru": "8 Ti at 2.65 Å and 4 Ru at 3.10 Å"}, "shortest_distances_of_other_pairs_Å": {"Zr–Ru": 3.55}, "lowest_mixture_of_other_formulas": [{"formula": "Zr2Ti3Ru", "space_group": "R-3m", "share_of_atoms": 0.5, "formation_energy_eV_per_atom": -0.295, "structure_is_by_analogy": true}, {"formula": "Ti3Ru2", "space_group": "I4/mmm", "share_of_atoms": 0.417, "formation_energy_eV_per_atom": -0.688, "structure_is_from": "our own calculations"}, {"formula": "Zr", "share_of_atoms": 0.083}], "energy_above_that_mixture_meV_per_atom": 63}, "notes_on_the_results": {"notes": ["No lower state came from starting with parallel or opposed spins."]}, "run_times": {"relaxation_and_ground_state": ["The learned potential PET-MAD, first guess at the structure, which DFT may not use (4 atoms): 11 s on 4 vCPUs (AMD EPYC).", "r²SCAN single point, 17 runs: from 5 s (4 atoms, 486 k-points, light settings) to 17 s (8 atoms, 256 k-points, spin-polarised, light settings) on 4 vCPUs, summing to 2.6 min.", "r²SCAN relaxation (4 atoms, 576 k-points, 5 steps): 7 s on 4 vCPUs (AMD EPYC).", "r²SCAN relaxation (4 atoms, 3,072 k-points, 5 steps): 10 s on 16 vCPUs (AMD EPYC).", "r²SCAN single point with band energies (4 atoms, 648 k-points, bands at 286 k-points): 7 s on 4 vCPUs (AMD EPYC).", "Together these used 15 vCPU-minutes."]}}